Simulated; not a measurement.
{"formula": "Gd(OH)2Cl", "space_group": "Pnma", "property": "electric field gradients and quadrupole couplings", "method": {"name": "r²SCAN+rVV10", "program": "dft", "known_error": "In our tests on 74 crystals, none a known magnet or with a U, 83 quadrupole couplings lay typically 10% from the measured ones, but small ones can be far off, and in four salts with nearly degenerate d orbitals Fe's Mössbauer splittings were mostly 1.6 to 3 times too large."}, "notes": ["The gradients are for atoms at rest. Vzz is the tensor's principal value of largest size. A coupling is the size of eQVzz/h, for the isotope's tabulated quadrupole moment Q (Stone, IAEA, INDC(NDS)-0833, 2021). A site's number counts its element's sites in the structure's order.", "Spin–orbit coupling is left out, which can move the gradients at and beside Gd. In our tests it moved some heavy elements' by next to nothing, and Bi's in Bi₂Se₃ by over half.", "The gradient at Gd is less sure than the known error says: in our tests on three metals, Gd's was 0.4 to 1.6 times the measured one.", "The gradients are those of the magnetic state, whose order, uneven filling of the orbitals or slight distortion can give a site a gradient or an asymmetry that the structure's symmetry forbids. Where it makes a site's atoms differ, the largest is given. An NQR line leaves out the hyperfine field of that order, which would split it.", "Our tests had no ²H. Where water or a CH₃, NH₃ or NH₄ group turns, a measured coupling is an average, and can be far smaller.", "The remaining notes are on the crystal's structure and ground state.", "The gap in r²SCAN+rVV10 is typically 20 to 30% too narrow, by our tests.", "r²SCAN+rVV10 can choose the wrong magnetic order, or give one to a crystal that really has none."], "caution": "The crystal's structure or ground state is in some doubt; see the notes after the results.", "structure": {"cell": {"a": 12.53, "b": 3.697, "c": 6.187}, "sites": [["Gd", "4c", 0.0604, 0.25, 0.2483], ["O", "4c", 0.045, 0.25, 0.6338], ["O", "4c", 0.418, 0.25, 0.4995], ["H", "4c", 0.1152, 0.25, 0.7], ["H", "4c", 0.3461, 0.25, 0.442], ["Cl", "4c", 0.2811, 0.25, 0.9095]], "relaxed_in": "r²SCAN+rVV10", "starting_structure": "a guess, made by putting other elements into another crystal's structure, and relaxing or resizing it with learned potentials"}, "values": {"sites": {"Gd": {"Vzz_1e21_V_per_m2": 16.8, "asymmetry": 0.03, "isotope": "155Gd", "quadrupole_coupling_size_MHz": 517, "highest_NQR_line_MHz": 259}, "O1": {"Vzz_1e21_V_per_m2": 11.6, "asymmetry": 0.0, "isotope": "17O", "quadrupole_coupling_size_MHz": 7.15, "highest_NQR_line_MHz": 2.15}, "O2": {"Vzz_1e21_V_per_m2": 11.2, "asymmetry": 0.04, "isotope": "17O", "quadrupole_coupling_size_MHz": 6.94, "highest_NQR_line_MHz": 2.08}, "H1": {"Vzz_1e21_V_per_m2": 4.1, "asymmetry": 0.01, "isotope": "2H", "quadrupole_coupling_size_MHz": 0.284, "highest_NQR_line_MHz": 0.213}, "H2": {"Vzz_1e21_V_per_m2": 4.15, "asymmetry": 0.01, "isotope": "2H", "quadrupole_coupling_size_MHz": 0.287, "highest_NQR_line_MHz": 0.216}, "Cl": {"Vzz_1e21_V_per_m2": -4.52, "asymmetry": 0.51, "Vzz_axis": "at 38° to the line to its nearest atom, an H", "isotope": "35Cl", "quadrupole_coupling_size_MHz": 8.92, "highest_NQR_line_MHz": 4.65}}}, "ground_state": {"method": "r²SCAN+rVV10", "program": "dft", "energy_above_hull_meV_per_atom": 0, "magnetic_order": "ferrimagnetic", "kind_of_order_is_decided_in_this_method": false}, "notes_on_the_results": {"notes": ["By Löwdin's projections, Cl's p orbital along the axis of Vzz holds 1.90 electrons, and the two across it 1.82 each on average. These counts move charge from anions to cations, so they compare only between sites with like neighbours, and to about 0.03 electron. In our tests an imbalance of under 0.2 electron followed the gradient poorly.", "The remaining notes are on the crystal's structure and ground state.", "The crystal's strongest bonds, judged by their lengths, formed layers before its relaxation, and now form a three-dimensional network.", "The magnetic order is undecided, since the lowest states are too close to rank with confidence.", "The gap depends on the order: in r²SCAN+rVV10 and on the same k-points, another state, with opposed spins and no net moment, has a gap that is 0.07 eV wider."]}, "run_times": {"this_property": ["r²SCAN+rVV10 single point with electric field gradients (24 atoms, 144 k-points, spin-polarised): 65 s on 16 vCPUs (Intel Xeon).", "r²SCAN+rVV10 single point (24 atoms, 144 k-points, spin-polarised): 1.8 min on 16 vCPUs (Intel Xeon).", "Together these used 46 vCPU-minutes."]}}